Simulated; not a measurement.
{"formula": "Ca3Te2S", "space_group": "P-3m1", "property": "infrared spectrum", "method": {"name": "r²SCAN+rVV10, from the harmonic vibrations at Γ and the Born charges, with the response to a field in r²SCAN", "program": "dft", "known_error": "In our tests of r²SCAN on 200 measured infrared and Raman lines of 41 crystals, half of the frequencies were within 1.6% and nine in ten within 7%, soft ones worst, but no intensity was compared with a measurement."}, "notes": ["By symmetry, the optical modes are 2A1g + 2Eg, seen in Raman spectra alone; and 3A2u + 3Eu, seen in infrared spectra alone.", "Only a few kinds of bond are examined in naming a mode's motion, so it may also stretch others.", "The lines are at their harmonic, transverse frequencies. Stability away from Γ wasn't calculated. Intensities are areas, averaged over directions and for a mole of the formula as it's written. A relative one has the largest as 100, and is null where symmetry forbids the line. Brackets give the direction of the field that is absorbed. Only the main shares of the kinetic energy are given.", "The values leave out spin–orbit coupling.", "The remaining notes are on the crystal's structure and ground state.", "The gap in r²SCAN+rVV10 is typically 20 to 30% too narrow, by our tests.", "With spin–orbit coupling a gap in r²SCAN+rVV10 is usually too narrow, so it needn't be nearer the real one than the gap without."], "structure": {"cell": {"a": 4.319, "c": 10.655}, "sites": [["Ca", "1a", 0, 0, 0], ["Ca", "2d", "1/3", "2/3", 0.3549], ["Te", "2d", "1/3", "2/3", 0.8229], ["S", "1b", 0, 0, 0.5]], "relaxed_in": "r²SCAN+rVV10", "starting_structure": "a calculated one from the Open Quantum Materials Database"}, "values": {"infrared_active_lines": 6, "strongest_line_cm-1": 189, "its_intensity_km_per_mol": 1078, "total_intensity_km_per_mol": 2056, "highest_polar_longitudinal_frequency_cm-1": 287, "lines": [{"frequency_cm-1": 78, "symmetry": "Eg", "relative_intensity": null, "raman_active": true, "kinetic_energy": "Te 87%"}, {"frequency_cm-1": 107, "symmetry": "A1g", "relative_intensity": null, "raman_active": true, "kinetic_energy": "Te 92%"}, {"frequency_cm-1": 109, "symmetry": "Eu (⊥ c)", "relative_intensity": 1, "raman_active": false, "kinetic_energy": "Ca 51%, S 32%, Te 18%"}, {"frequency_cm-1": 151, "symmetry": "A2u (∥ c)", "relative_intensity": 8, "raman_active": false, "kinetic_energy": "Ca 48%, Te 29%, S 23%"}, {"frequency_cm-1": 156, "symmetry": "Eg", "relative_intensity": null, "raman_active": true, "kinetic_energy": "Ca 87%", "motion": "stretches Ca–Te"}, {"frequency_cm-1": 168, "symmetry": "Eu (⊥ c)", "relative_intensity": 23, "raman_active": false, "kinetic_energy": "Ca 78%, Te 18%", "motion": "stretches Ca–Te"}, {"frequency_cm-1": 189, "symmetry": "Eu (⊥ c)", "relative_intensity": 100, "raman_active": false, "kinetic_energy": "S 57%, Ca 42%", "motion": "stretches Ca–S"}, {"frequency_cm-1": 192, "symmetry": "A2u (∥ c)", "relative_intensity": 52, "raman_active": false, "kinetic_energy": "Ca 59%, S 36%", "motion": "stretches Ca–Te"}, {"frequency_cm-1": 244, "symmetry": "A1g", "relative_intensity": null, "raman_active": true, "kinetic_energy": "Ca 92%", "motion": "stretches Ca–Te"}, {"frequency_cm-1": 261, "symmetry": "A2u (∥ c)", "relative_intensity": 7, "raman_active": false, "kinetic_energy": "Ca 63%, S 34%"}]}, "ground_state": {"method": "r²SCAN+rVV10", "program": "dft", "energy_above_hull_meV_per_atom": 46, "magnetic_order": "none"}, "notes_on_the_results": {"notes": ["The Born charges, as means over directions and each element's atoms, are 2.36 for Ca, −2.24 for Te and −2.58 for S."]}, "run_times": {"this_property": ["r²SCAN+rVV10 finite-difference Γ-point phonons with their ground state (6 atoms, 144 k-points): 15 s on 16 vCPUs (AMD EPYC).", "r²SCAN DFPT permittivity and Born charges with their ground state (6 atoms, 144 k-points, further k-points of its own for the field's response): 17 s on 16 vCPUs (AMD EPYC).", "Together these used 8.5 vCPU-minutes."]}}